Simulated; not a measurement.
{"formula": "RaSi7P10", "space_group": "P1", "property": "refractive index and optical absorption", "method": {"name": "r²SCAN by independent particles, moved to HSE06's gap, without excitons, local fields, phonons or spin–orbit coupling", "program": "dft", "known_error": "In our tests on 54 crystals with direct gaps over 1.2 eV, it missed the refractive index measured below the gap by 3% on average, while Abbe numbers were about a quarter too high, and absorption near the edge was often only half the measured."}, "notes": ["The onsets share the error of HSE06's gap. In our tests on 150 semiconductors to which it gave 1 to 4 eV, HSE06 missed the measured gap by 0.3 eV on average, and was up to about 1 eV too narrow in ionic ones.", "Coordinates of k are in the reciprocal axes of the conventional cell.", "The remaining notes are on the crystal's structure and ground state.", "Nearly all the compounds of Ra from which the hull is built are copies of like elements' compounds, so a missing competing phase is likelier than usual."], "caution": "Some of these results are doubtful; see the notes after them.", "structure": {"cell": {"a": 6.238, "b": 8.198, "c": 8.234, "alpha": 106.83, "beta": 98.68, "gamma": 105.33}, "sites": [["Ra", "1a", -0.0109, -0.0012, -0.0034], ["Si", "1a", 0.0329, 0.8234, 0.4453], ["Si", "1a", 0.2283, 0.5846, 0.0857], ["Si", "1a", 0.4059, 0.2982, 0.7364], ["Si", "1a", 0.4786, 0.6421, 0.5205], ["Si", "1a", 0.5609, 0.01, 0.3611], ["Si", "1a", 0.6576, 0.3827, 0.1703], ["Si", "1a", 0.9377, 0.4638, 0.6165], ["P", "1a", 0.0939, 0.3579, 0.815], ["P", "1a", 0.1999, 0.7242, 0.6416], ["P", "1a", 0.271, 0.0898, 0.4563], ["P", "1a", 0.3467, 0.4333, 0.2516], ["P", "1a", 0.4431, 0.8426, 0.0831], ["P", "1a", 0.5376, 0.1706, 0.911], ["P", "1a", 0.6561, 0.5514, 0.7212], ["P", "1a", 0.747, 0.905, 0.5531], ["P", "1a", 0.8253, 0.2541, 0.3469], ["P", "1a", 0.9111, 0.6366, 0.1644]], "relaxed_in": "r²SCAN", "starting_structure": "a guess, made by putting other elements into another crystal's structure, with its cell estimated from like compounds, by learned potentials and a fit to DFT's volumes"}, "values": {"refractive_index_at_long_wavelengths": 3.12, "electronic_permittivity": 9.72, "refractive_index_at_589_nm": 3.55, "refractive_index_at_589_nm_by_polarisation": {"nearly perpendicular to the bc plane": 3.49, "nearly perpendicular to the ab plane": 3.54, "at 5° from b": 3.61}, "birefringence_at_long_wavelengths": 0.067, "birefringence_at_589_nm": 0.118, "abbe_number": null, "onset_of_direct_absorption_at_1_per_μm_eV": 1.73, "onset_above_band_gap_eV": 0.29, "onset_of_direct_absorption_at_10_per_μm_eV": 2.61, "direct_absorption_at_589_nm_per_μm": 3.9, "efficiency_of_an_ideal_solar_cell_0.5_μm_thick_by_direct_absorption_percent": 22.9}, "ground_state": {"method": "r²SCAN", "program": "dft", "energy_above_hull_meV_per_atom": 0, "magnetic_order": "none"}, "notes_on_the_results": {"notes": ["Every transition is moved up by 0.38 eV, which makes the least direct gap 1.54 eV, as in HSE06. The band gap in HSE06 is 1.44 eV, and without phonons nothing is absorbed between the two.", "The transition across r²SCAN's least direct gap, at the zone-boundary point k = (0.5, −0.5, 0.5), is weak: its Kane energy 2|p|²/m is 0.14 eV, as a mean over polarisations. The first transition at that point whose mean Kane energy is 1 eV or more lies 2.43 eV higher.", "Some polarisation reaches 1 per μm at 1.66 eV, and at 1.89 eV all of them do, a spread of 0.23 eV. The first polarisation lies at 39° from c and the last at 38° from b, 82° apart.", "Up to 9 eV, the mean ε₂, smoothed by 0.1 eV, has a peak of 18 at 5.6 eV.", "Light of 589 nm lies above the direct gap, so the index there is the real part of a complex one, which we haven't tested and which can change fast with the wavelength. The mean index rises by 0.2444 from 656 to 486 nm, for an Abbe number of 10.4, which doesn't count, since the crystal absorbs at or near those wavelengths.", "Sunlight (AM1.5G) offers 31.3 mA/cm² above the band gap of 1.44 eV, of which a film 500 nm thick on a mirror, with no reflection at its front, absorbs 22.0 by direct transitions. With only the radiative loss of a perfect absorber with that gap, a film's efficiency would be 22.9%.", "The remaining notes are on the crystal's structure and ground state.", "At its size, the gap in r²SCAN is typically 20 to 40% too narrow, by our tests, and can be under half the real one."]}, "run_times": {"this_property": ["HSE06 single point with band energies (18 atoms, 45 k-points, bands at 8 k-points): 99 s on 32 vCPUs (Intel Xeon).", "r²SCAN single point with independent-particle optics, 2 runs (18 atoms, 48 k-points): 19 s (1 k-point for the optics, 31 empty bands) and 3.4 min (77 empty bands, k·p interpolation between the k-points) on 16 vCPUs (Intel Xeon).", "Together these used 1.9 vCPU-hours."]}}